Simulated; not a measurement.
{"material": "amorphous Ta₅₂Mo₃₈Ni₁₀", "nominal_atomic_percent": {"Mo": 38.0, "Ni": 10.0, "Ta": 52.0}, "how_its_cells_were_made": "The learned potential PET-MAD-S 1.6 cooled 6 melts of about 100 atoms (starting temperature 2500 to 2700 K) at 20 to 59 K/ps, with its pressure corrected to DFT's, to 45% of their starting temperature, and then to 300 K in a few ps. VASP, in r²SCAN at one k-point, without spin, then relaxed each glass's atoms and volume at 0 K. So fast a quench leaves more disorder than a real glass has, and the composition may really crystallise or unmix.", "cell": "Number 1 of 6. One cell's values scatter about the glass's.", "atoms_in_the_cell": {"Mo": 38, "Ni": 10, "Ta": 52}, "structure": {"method": "A learned potential's quench, relaxed in r²SCAN by VASP.", "cubic_cell_side_angstrom": 11.881, "positions_angstrom": {"Mo": [[11.59, 4.9, 10.57], [5.1, 6.55, 8.86], [7.29, 1.31, 11.41], [7.91, 2.97, 9.33], [3.08, 3.92, 7.97], [7.11, 2.88, 6.39], [4.76, 2.56, 10.59], [7.89, 2.85, 2.14], [0.12, 5.95, 3.05], [4.59, 1.68, 6.24], [11.38, 1.21, 0.21], [10.99, 8.55, 4.38], [5.57, 9.44, 9.35], [10.43, 10.31, 11.63], [7.88, 5.61, 1.36], [9.52, 10.66, 5.65], [5.19, 6.87, 4.38], [3.53, 3.87, 0.83], [3.6, 11.44, 1.7], [9.95, 4.35, 2.68], [0.73, 9.24, 8.46], [1.71, 5.07, 5.54], [0.57, 0.04, 9.86], [0.04, 3.41, 4.1], [3.67, 6.44, 6.47], [6.63, 5.69, 6.83], [8.52, 5.37, 10.1], [6.74, 7.76, 2.59], [9.25, 2.9, 4.89], [4.67, 4.13, 5.44], [8.97, 0.28, 0.98], [4.03, 5.24, 10.65], [1.34, 10.13, 3.24], [11.75, 8.37, 1.77], [9.31, 0.45, 9.9], [3.12, 8.67, 7.97], [3.39, 9.24, 5.5], [0.5, 9.95, 5.82]], "Ni": [[9.44, 7.96, 10.64], [5.26, 9.24, 0.41], [10.4, 1.8, 2.63], [6.3, 2.52, 4.07], [10.32, 8.33, 6.87], [8.68, 9.47, 3.45], [11.22, 0.04, 7.61], [11.1, 2.56, 6.58], [6.9, 0.23, 6.06], [1.06, 1.99, 8.12]], "Ta": [[1.9, 11.6, 7.32], [8.33, 0.51, 3.9], [7.77, 10.24, 10.6], [0.38, 8.35, 10.86], [4.72, 10.97, 7.12], [9.44, 3.23, 11.86], [6.73, 10.86, 1.77], [9.11, 4.47, 7.45], [5.7, 8.24, 6.85], [0.96, 10.92, 0.59], [6.55, 7.33, 11.18], [10.6, 10.96, 2.58], [2.19, 7.57, 3.68], [2.81, 10.58, 10.17], [2.73, 4.92, 3.18], [2.58, 8.84, 1.07], [7.96, 7.6, 8.61], [4.42, 6.69, 1.38], [0.42, 3.62, 1.14], [3.41, 1.22, 8.93], [10.73, 2.57, 9.27], [5.41, 0.21, 3.92], [10.16, 9.84, 8.83], [2.61, 1.32, 0.1], [3.57, 2.33, 3.25], [5.52, 1.76, 1.39], [8.27, 7.74, 5.6], [1.72, 3.37, 10.31], [6.46, 4.23, 11.66], [9.04, 1.15, 7.18], [5.57, 4.51, 2.67], [1.86, 6.25, 9.09], [7.67, 5.12, 4.42], [2.77, 11.77, 4.67], [4.47, 9.36, 3.03], [6.6, 9.85, 4.78], [11.39, 0.58, 5.01], [5.56, 3.71, 8.39], [8.59, 8.79, 0.97], [1.65, 6.14, 0.5], [9.41, 7.04, 3.03], [1.04, 1.09, 2.65], [0.32, 4.44, 7.58], [10.8, 6.7, 8.68], [6.44, 0.81, 8.67], [5.13, 11.65, 11.13], [3.55, 7.88, 10.64], [7.61, 10.25, 7.63], [10.43, 6.26, 0.45], [1.98, 2.41, 5.67], [10.47, 5.66, 5.37], [0.84, 7.34, 6.42]]}}, "density": {"method": "The volume that VASP's r²SCAN gave after the learned potential's quench.", "known_error": "Against 31 measured amorphous metals it was 3% high on average, and its root-mean-square error in a change was 9%.", "g_per_cm3": 13.5}, "resistivity": {"method": "Calculated by the Kubo–Greenwood formula, in r²SCAN without spin, by our plane-wave PAW DFT code, at 500 eV on a shifted 3×3×3 mesh. The formula's delta function is broadened to a half-width of 0.1 eV at 1/e of its height. The conductivity is averaged over the axes. The structure is VASP's relaxed one, with no thermal motion, so the temperature enters only by the Fermi function. Spin–orbit coupling, localisation beyond the cell, and a real sample's impurities, voids and surfaces are left out.", "known_error": "It narrowly missed our bar on 93 measured amorphous metals with under 40% of Mn, Fe and Co. It was about 10% low on average, and the root-mean-square error of the logarithm was 26% (32% among films), against 53% for one constant. By a split made afterwards, the 71 that are based on transition metals give 21% against 28%, with 83% of clearly different pairs in the right order, where our bar is 85%. All ten that measure over 300 µΩ cm came out at 0.4 to 0.7 of that. Only one of the 93 held nitrogen, and none was a boride or phosphide of an early transition metal.", "cautions": ["Some of these results are doubtful; see the notes after them."], "at_300_k_microohm_cm": 127.0, "at_other_broadenings_microohm_cm": {"0.05 eV": 124.0, "0.2 eV": 128.0, "0.4 eV": 125.0}, "notes_on_the_results": {"cautions": ["In this cell, Bragg reflections are stronger than in most of our glasses, and such partial order can lower the resistivity.", "Among the checked alloys that were calculated at 100 to 200 µΩ cm, one constant did as well as this method (22%), so a small difference from another such alloy may not be real."]}}, "density_of_states": {"method": "Our sums over the same levels, in r²SCAN without spin, by our plane-wave PAW DFT code, each broadened by exp(−x²/s²) with s = 0.15 eV, and counting both spins.", "known_error": "It wasn't checked against measurements. A measured Sommerfeld coefficient is larger than the bare one, by the electrons' coupling to vibrations and spins.", "at_the_fermi_level_per_ev_and_atom": 0.86}, "run_times": ["r²SCAN ground state and Kubo–Greenwood sums in our DFT code (100 atoms): 373 s on 16 vCPUs (AMD EPYC)."]}